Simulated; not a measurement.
{"material": "amorphous SiO₂/largely crystalline HfO₂ with an oxide layer of 75% Mo and 25% Dy", "family": "dipole layers between amorphous silica and largely crystalline hafnia", "design": {"dopant": "Mo", "codopant": "Dy", "share": 25}, "added_cations_1e14_per_cm2": {"Dy": 1.81, "Mo": 5.44}, "method": "Learned potentials made this structure. NEP89 quenched the two films, and PET-MAD relaxed them, and then, with every mass set to 25 u, melted the middle of the stack at 5000 K, held it at 3200 K for 4.5 ps, cooled it to 1400 K in 9 ps and then to 100 K, and relaxed it. r²SCAN in our DFT code at 500 eV (PAW, Γ point, dipole correction) then relaxed it for up to 12 steps, towards 0.12 eV/Å. Atoms tagged 0 stayed where the potentials put them, and those tagged 2 moved as one body. The undoped stacks' and crystalline oxides' values were calculated beforehand in our DFT code, with the same PAW files. A threshold shift is the vacuum step of a blank, which is the same stack with a layer of HfO₂, less this stack's. The learned potential is poor for open 4f shells, so it melted Y in place of Dy, and only the DFT relaxation tells the two apart. There Dy is trivalent, with its 4f electrons held in the core, so their levels are left out of the gap.", "check_against_measurements": "This method missed its check: for six elements, differences between mean shifts were 0.32 V off, where 0.25 was allowed and predicting no change gives 0.44. That supports a large change's direction, and not its size. The other quantities are unchecked. Measured with Dy alone, in other stacks: about −0.25 V from a 1 nm cap, of which an unknown share reached the interface (Van Elshocht et al., Journal of Vacuum Science and Technology B 27, 209, 2009). No measured shift was compared for Mo.", "limits": "There is no silicon channel, gate metal or fixed charge, and the layer was put at the interface by hand. The potentials have no explicit long-range electrostatics. PET-MAD's energies favour large dipoles more than r²SCAN's do, so it probably exaggerates differences between layers. The slab's free faces can set its gap. The melt's height is fixed by an assumed volume for each oxide, which the added thickness mostly repeats.", "note": "This is one small glass. Its step scatters from glass to glass by 0.6 to 1.2 V, depending on the layer, so only the mean of many is a prediction. A state's shares are as our DFT code divides it among the atoms, and another division would give other shares.", "caution": "Some of these results are doubtful; see the notes after them.", "zero_of_the_shifts": "The blank only adds HfO₂ to HfO₂, which should shift nothing, yet its vacuum step lies 0.26 ± 0.05 V from that of the stack with no layer, for an unknown cause. So the zero of these shifts is unsure by about that much, and those from the blank were mostly more negative than the measured ones. This layer's mean shift is negative from the blank and positive from the stack with no layer, so the calculation doesn't show which way it moves a threshold.", "threshold_shift_of_all_cells_V": {"mean": -0.153, "standard_error": 0.077, "cells": 123, "mean_from_the_stack_with_no_layer": 0.105}, "r2SCAN": {"vacuum_step_hafnia_less_silica_eV": -0.47, "slab_gap_eV": 1.359, "highest_filled_state_shares": {"Si": 0.0, "O": 0.94, "Hf": 0.06, "Mo": 0.0, "Dy": 0.0}, "lowest_empty_state_shares": {"Si": 0.03, "O": 0.38, "Hf": 0.0, "Mo": 0.59, "Dy": 0.0}, "threshold_shift_V": -1.552, "largest_force_left_eV_per_angstrom": 0.081, "dopants": {"Dy": {"effective_coordination_number": 5.07, "oxygen_bond_angstrom": 2.236, "share_of_its_oxygens_on_Si": 0.42, "share_of_its_oxygens_on_Hf": 0.25}, "Mo": {"effective_coordination_number": 3.86, "oxygen_bond_angstrom": 1.777, "share_of_its_oxygens_on_Si": 0.28, "share_of_its_oxygens_on_Hf": 0.28}}, "Si_O_Si_bridges": 42, "oxygens_on_one_Si": 12, "O_O_bonds": 0}, "structure_from_the_learned_potentials": {"cell_angstrom": [10.5, 10.5, 31.0], "elements": "Si O Si O Si O Si Si O O O Si O Si O O O Si O O O O Si O Si O O O O Si O O O O O O Si Si Si Si Si O O O O O Si O O O O O O O O O Si O O O Si Si O O O Si O Si O O Si Si O O Hf Hf O O Hf O Hf O O O O Hf Hf O Hf O Hf O O Hf O O O O O Hf O Hf O O O O Hf O O O O Hf O O Hf O O Hf Hf O O Hf O Hf Hf O Hf O O O Hf O O O Hf O O O O O O Hf Hf O O Mo O O O Mo Mo O O O O O O O Mo O O O O Dy O O Mo O O O Dy Mo O", "tags": "01010000111111011111110110011001001011101000011110000010000101001101001012122112212112211222111221112121111122121111221112221212122122122212122211111111111111111111111111111", "positions_angstrom": [[3.743, 9.258, 7.548], [2.7, 1.726, 10.364], [0.996, 9.025, 6.707], [4.176, 3.684, 11.204], [5.669, 6.847, 7.715], [3.729, 0.395, 7.762], [1.188, 6.043, 6.388], [9.689, 3.949, 6.156], [9.397, 9.298, 12.66], [1.61, 3.647, 12.069], [7.779, 7.601, 13.887], [8.699, 1.453, 9.526], [1.258, 7.5, 10.472], [0.264, 4.497, 11.763], [6.398, 7.084, 9.14], [3.998, 6.458, 19.885], [3.401, 4.308, 13.697], [7.868, 6.319, 14.887], [0.25, 4.553, 10.158], [8.778, 0.374, 10.716], [3.031, 1.977, 15.606], [9.397, 3.794, 12.291], [3.985, 4.706, 6.509], [6.896, 2.919, 12.193], [1.919, 0.814, 11.469], [5.349, 4.508, 5.583], [6.988, 3.467, 7.417], [8.583, 2.942, 10.108], [2.886, 5.946, 11.692], [10.188, 5.199, 8.822], [9.614, 4.097, 7.784], [0.391, 1.083, 12.048], [8.946, 6.193, 9.106], [3.477, 3.138, 6.747], [0.37, 5.978, 12.391], [4.702, 2.614, 8.829], [8.01, 3.757, 11.375], [7.973, 8.482, 12.562], [4.218, 2.31, 10.353], [4.295, 1.884, 7.445], [6.217, 4.712, 16.618], [2.595, 9.152, 6.399], [4.532, 5.652, 7.759], [8.241, 4.316, 5.451], [0.747, 9.041, 8.318], [5.231, 1.231, 11.114], [1.623, 6.976, 11.978], [7.931, 7.66, 11.177], [8.203, 4.956, 14.17], [8.18, 1.117, 6.413], [0.695, 7.567, 6.04], [9.844, 1.242, 8.422], [0.072, 10.287, 6.219], [0.232, 5.026, 5.57], [1.754, 9.934, 10.692], [2.716, 5.594, 5.984], [6.854, 4.629, 6.265], [5.634, 1.477, 6.632], [7.288, 1.22, 8.823], [4.934, 4.141, 15.83], [9.772, 1.103, 6.771], [9.463, 0.346, 12.195], [5.046, 8.304, 7.212], [3.22, 8.6, 8.942], [7.384, 5.15, 10.88], [7.653, 6.532, 10.044], [6.85, 6.189, 6.775], [1.732, 8.757, 9.59], [0.929, 5.877, 7.999], [10.278, 2.436, 5.972], [3.055, 4.405, 12.103], [7.044, 1.832, 7.327], [6.615, 10.058, 16.01], [3.028, 3.036, 23.536], [9.825, 7.244, 17.663], [1.779, 6.528, 25.123], [5.882, 4.782, 25.547], [3.59, 6.796, 15.269], [2.787, 9.936, 21.476], [0.632, 4.779, 25.549], [1.779, 3.03, 25.123], [4.208, 1.265, 21.887], [8.277, 3.03, 23.537], [4.218, 4.794, 21.915], [5.299, 0.922, 18.1], [9.691, 8.278, 24.019], [7.029, 3.031, 25.123], [1.714, 1.213, 21.254], [0.113, 1.476, 20.084], [0.635, 8.279, 25.543], [4.441, 8.282, 24.018], [5.556, 10.032, 23.733], [0.313, 0.968, 18.023], [2.705, 6.522, 21.442], [3.791, 9.791, 15.987], [0.634, 1.281, 25.546], [8.276, 6.533, 23.536], [9.493, 1.366, 21.904], [2.295, 4.38, 16.971], [5.178, 8.259, 20.007], [3.075, 4.784, 25.495], [8.311, 6.333, 21.312], [0.305, 6.527, 23.733], [1.59, 3.042, 19.429], [4.242, 8.306, 21.895], [0.832, 7.808, 16.684], [5.474, 4.894, 20.253], [8.979, 8.22, 21.772], [0.307, 3.031, 23.732], [3.026, 10.03, 23.535], [9.133, 0.949, 15.812], [9.692, 4.778, 24.02], [9.418, 4.769, 21.946], [6.914, 4.772, 21.682], [5.41, 1.248, 20.2], [1.73, 8.278, 21.197], [8.326, 1.284, 25.494], [1.778, 10.029, 25.12], [2.822, 3.142, 21.353], [8.707, 5.797, 19.211], [6.52, 6.86, 20.46], [9.692, 1.281, 24.019], [5.884, 1.28, 25.548], [7.028, 6.531, 25.122], [8.095, 3.086, 21.492], [3.076, 8.281, 25.493], [8.226, 10.118, 21.366], [3.076, 1.282, 25.488], [6.817, 3.196, 19.778], [8.323, 4.782, 25.491], [4.441, 4.782, 24.02], [4.315, 3.09, 20.007], [8.327, 8.281, 25.495], [8.276, 10.032, 23.537], [8.194, 3.951, 18.463], [5.555, 3.031, 23.734], [3.026, 6.531, 23.536], [5.884, 8.283, 25.546], [6.554, 9.739, 20.316], [0.303, 10.03, 23.733], [5.341, 8.466, 17.976], [4.444, 1.281, 24.017], [7.03, 10.031, 25.124], [5.555, 6.533, 23.732], [7.504, 3.719, 16.502], [9.201, 0.385, 17.467], [5.617, 1.249, 13.906], [8.437, 1.217, 13.14], [9.507, 10.336, 19.882], [6.478, 1.055, 12.509], [4.509, 5.516, 14.567], [1.905, 8.02, 13.121], [3.981, 10.07, 19.915], [9.403, 3.074, 19.884], [0.804, 5.938, 18.684], [8.942, 9.064, 17.629], [0.567, 2.782, 14.548], [6.963, 1.36, 21.531], [1.867, 1.554, 14.484], [8.824, 6.548, 16.168], [2.758, 1.023, 12.853], [1.15, 0.038, 14.99], [5.387, 6.096, 13.244], [2.116, 8.54, 15.203], [1.743, 4.818, 21.373], [10.033, 3.817, 17.313], [1.093, 4.272, 18.141], [6.829, 9.71, 12.48], [8.06, 1.481, 18.189], [6.166, 5.025, 18.182], [8.902, 3.01, 14.735], [5.237, 9.988, 17.006], [6.372, 6.096, 15.669]]}, "structure_after_r2SCAN": {"cell_angstrom": [10.5, 10.5, 31.0], "elements": "Si O Si O Si O Si Si O O O Si O Si O O O Si O O O O Si O Si O O O O Si O O O O O O Si Si Si Si Si O O O O O Si O O O O O O O O O Si O O O Si Si O O O Si O Si O O Si Si O O Hf Hf O O Hf O Hf O O O O Hf Hf O Hf O Hf O O Hf O O O O O Hf O Hf O O O O Hf O O O O Hf O O Hf O O Hf Hf O O Hf O Hf Hf O Hf O O O Hf O O O Hf O O O O O O Hf Hf O O Mo O O O Mo Mo O O O O O O O Mo O O O O Dy O O Mo O O O Dy Mo O", "tags": "01010000111111011111110110011001001011101000011110000010000101001101001012122112212112211222111221112121111122121111221112221212122122122212122211111111111111111111111111111", "positions_angstrom": [[3.743, 9.258, 7.548], [2.765, 1.751, 10.394], [0.996, 9.025, 6.707], [4.242, 3.759, 11.152], [5.669, 6.847, 7.715], [3.729, 0.395, 7.762], [1.188, 6.043, 6.388], [9.689, 3.949, 6.156], [9.482, 9.349, 12.615], [1.711, 3.714, 12.054], [7.907, 7.63, 13.848], [8.698, 1.499, 9.527], [1.305, 7.519, 10.492], [0.348, 4.533, 11.752], [6.398, 7.084, 9.14], [4.3, 6.515, 19.863], [3.578, 4.277, 13.674], [8.071, 6.371, 14.872], [0.291, 4.571, 10.146], [8.818, 0.468, 10.747], [3.3, 1.973, 15.59], [9.5, 3.791, 12.266], [3.985, 4.706, 6.509], [6.985, 2.979, 12.266], [1.988, 0.822, 11.484], [5.349, 4.508, 5.583], [6.988, 3.467, 7.417], [8.561, 2.995, 10.091], [2.975, 6.022, 11.772], [10.188, 5.199, 8.822], [9.614, 4.097, 7.784], [0.477, 1.127, 12.072], [8.946, 6.193, 9.106], [3.477, 3.138, 6.747], [0.437, 6.009, 12.387], [4.702, 2.614, 8.829], [8.081, 3.804, 11.41], [8.057, 8.54, 12.541], [4.278, 2.344, 10.375], [4.295, 1.884, 7.445], [6.429, 4.744, 16.61], [2.595, 9.152, 6.399], [4.532, 5.652, 7.759], [8.241, 4.316, 5.451], [0.747, 9.041, 8.318], [5.324, 1.313, 11.146], [1.681, 7.027, 12.01], [7.962, 7.74, 11.139], [8.483, 5.009, 14.193], [8.18, 1.117, 6.413], [0.695, 7.567, 6.04], [9.844, 1.242, 8.422], [0.072, 10.287, 6.219], [0.232, 5.026, 5.57], [1.769, 9.974, 10.662], [2.716, 5.594, 5.984], [6.854, 4.629, 6.265], [5.634, 1.477, 6.632], [7.288, 1.22, 8.823], [5.137, 4.166, 15.84], [9.772, 1.103, 6.771], [9.535, 0.413, 12.211], [5.046, 8.304, 7.212], [3.22, 8.6, 8.942], [7.451, 5.204, 10.936], [7.668, 6.565, 10.057], [6.85, 6.189, 6.775], [1.738, 8.773, 9.595], [0.929, 5.877, 7.999], [10.278, 2.436, 5.972], [3.157, 4.464, 12.111], [7.044, 1.832, 7.327], [6.866, 10.086, 15.943], [3.308, 3.093, 23.515], [10.044, 7.285, 17.659], [2.06, 6.585, 25.102], [6.163, 4.839, 25.525], [3.826, 6.824, 15.104], [3.077, 9.978, 21.455], [0.913, 4.836, 25.528], [2.06, 3.087, 25.102], [4.505, 1.301, 21.862], [8.558, 3.086, 23.516], [4.505, 4.85, 21.891], [5.586, 0.94, 18.069], [9.972, 8.335, 23.997], [7.31, 3.088, 25.102], [2.019, 1.262, 21.2], [0.406, 1.546, 20.053], [0.916, 8.336, 25.522], [4.722, 8.339, 23.997], [5.837, 10.089, 23.712], [0.585, 1.053, 17.994], [3.005, 6.573, 21.424], [4.038, 9.78, 16.001], [0.915, 1.338, 25.524], [8.557, 6.59, 23.515], [9.799, 1.442, 21.866], [2.526, 4.399, 16.882], [5.474, 8.301, 19.993], [3.356, 4.841, 25.474], [8.597, 6.397, 21.318], [0.586, 6.584, 23.712], [1.875, 3.109, 19.362], [4.528, 8.354, 21.873], [1.062, 7.82, 16.672], [5.774, 4.954, 20.259], [9.277, 8.283, 21.753], [0.588, 3.088, 23.711], [3.306, 10.087, 23.514], [9.39, 0.984, 15.813], [9.973, 4.835, 23.998], [9.708, 4.826, 21.91], [7.206, 4.826, 21.69], [5.698, 1.271, 20.185], [2.025, 8.323, 21.159], [8.607, 1.341, 25.473], [2.059, 10.086, 25.099], [3.121, 3.191, 21.328], [8.978, 5.861, 19.177], [6.814, 6.908, 20.462], [9.973, 1.338, 23.998], [6.164, 1.337, 25.527], [7.308, 6.588, 25.1], [8.404, 3.155, 21.464], [3.357, 8.338, 25.472], [8.527, 10.179, 21.343], [3.356, 1.339, 25.467], [7.127, 3.298, 19.761], [8.604, 4.839, 25.47], [4.722, 4.839, 23.998], [4.62, 3.124, 19.995], [8.608, 8.338, 25.474], [8.556, 10.089, 23.516], [8.469, 4.027, 18.434], [5.836, 3.088, 23.713], [3.307, 6.588, 23.515], [6.165, 8.34, 25.524], [6.856, 9.77, 20.323], [0.584, 10.086, 23.712], [5.68, 8.507, 17.96], [4.724, 1.338, 23.996], [7.31, 10.088, 25.103], [5.836, 6.59, 23.71], [7.707, 3.744, 16.488], [9.473, 0.431, 17.473], [5.699, 1.292, 13.946], [8.532, 1.268, 13.185], [9.792, 10.408, 19.841], [6.57, 1.12, 12.553], [4.736, 5.479, 14.512], [1.941, 8.098, 13.13], [4.282, 10.101, 19.895], [9.699, 3.143, 19.824], [1.046, 5.932, 18.618], [9.214, 9.111, 17.637], [0.817, 2.81, 14.564], [7.267, 1.42, 21.476], [2.092, 1.562, 14.51], [9.002, 6.659, 16.156], [2.875, 0.976, 12.843], [1.382, 0.067, 15.07], [5.655, 5.967, 13.18], [2.356, 8.553, 15.216], [2.05, 4.866, 21.326], [10.25, 3.851, 17.191], [1.325, 4.282, 18.053], [6.918, 9.775, 12.497], [8.312, 1.507, 18.188], [6.418, 5.104, 18.159], [9.166, 3.063, 14.83], [5.516, 10.01, 16.977], [6.57, 6.1, 15.621]]}, "notes_on_the_results": {"known_limit": "Where our DFT code holds a lanthanide's 4f shell in the core, it uses pslibrary's PAW files with an added f projector. That projector was set by agreement with VASP, so a repeat in VASP isn't wholly independent. "}, "run_times": ["melt and quench of 2 cells with the learned potential PET-MAD, 64 runs (173 atoms): 3,286 to 8,444 s each on 4 vCPUs (AMD EPYC, Intel Xeon).", "r²SCAN relaxation in our DFT code, 126 runs (173 atoms): 131 to 970 s each on 16 vCPUs (AMD EPYC, Intel Xeon).", "HSE06 single point in our DFT code, 4 runs (173 atoms): 811 to 1,374 s each on 16 vCPUs (AMD EPYC, Intel Xeon)."]}